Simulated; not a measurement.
{"series": "The ions of NiH₂₋ₙIₙ, in the gas", "what_changes": "the number of H ligands that I replaces, n", "about": "These values are gathered from the members' own records, and the series may have further members that aren't given here. A pair of members is compared in the methods that have both. The methods disagree on it if two put it in opposite orders, each by more than any stated margin, and it's otherwise too close to tell if one is within that margin. Signs are counted likewise. A percentage is null where the mean size is within the margin. Agreement between methods doesn't show that they're right.", "quantities": [{"quantity": "the vertical ionisation energy, in eV", "methods_and_checks": ["Single points in PySCF, in a triple-zeta basis with diffuse functions (quadruple zeta for CCSD(T)), on ωB97X-D3(BJ) structures, with a shared spin–orbit shift and, unless the value is vertical, zero-point energy. A member may never have been made. The check that follows covers only the members that are marked as within it. On 24 measured vertical ionisation energies of transition metals' compounds (d⁰ and d¹⁰ halides and oxides, metallocenes and two carbonyls), ωB97M-V is off by a mean of 0.22 eV (2.3%), which passes the limit of 5% that was set beforehand, as do its trends."], "members": [{"member": "NiH2", "note": "The methods disagree on the spin of NiH2: the singlet is lower in B2GP-PLYP-D3(BJ), by up to 0.54 eV. The relaxed NiH2 is taken as the triplet in every method. In ωB97M-V, NiH2⁺ at the neutral's structure is a mixture of spins (⟨S²⟩ is 1.18, against 0.75 for a pure doublet), and no energy is corrected for that.", "ωB97M-V": 9.94, "PBE0-D3(BJ)": 9.8, "r²SCAN-D4": 9.8, "B2GP-PLYP-D3(BJ)": 9.84, "CCSD(T)": 9.74}, {"member": "NiHI", "note": "In r²SCAN-D4, NiHI slid away from the electronic state that it started in.", "ωB97M-V": 9.39, "PBE0-D3(BJ)": 9.42, "r²SCAN-D4": 9.44, "B2GP-PLYP-D3(BJ)": 9.45, "CCSD(T)": 9.43}, {"member": "NiI2", "ωB97M-V": 9.43, "PBE0-D3(BJ)": 9.29, "r²SCAN-D4": 9.12, "B2GP-PLYP-D3(BJ)": 8.86, "CCSD(T)": 9.56}], "agreement": {"margin": 0.05, "all methods": {"on_each_member's_sign": {"agree": 3, "disagree": 0}, "on_each_pair's_order": {"agree": 2, "disagree": 1}}, "PBE0-D3(BJ) against ωB97M-V": {"on_each_member's_sign": {"agree": 3, "disagree": 0}, "on_each_pair's_order": {"agree": 2, "disagree": 0, "too_close_to_tell": 1}, "mean_difference": -0.0833, "mean_absolute_difference_as_percent_of_the_mean_size": 1.1, "mean_absolute_difference_in_changes_between_members_as_percent_of_their_mean_size": 30.9}, "r²SCAN-D4 against ωB97M-V": {"on_each_member's_sign": {"agree": 3, "disagree": 0}, "on_each_pair's_order": {"agree": 2, "disagree": 0, "too_close_to_tell": 1}, "mean_difference": -0.133, "mean_absolute_difference_as_percent_of_the_mean_size": 1.7, "mean_absolute_difference_in_changes_between_members_as_percent_of_their_mean_size": 65.5}, "B2GP-PLYP-D3(BJ) against ωB97M-V": {"on_each_member's_sign": {"agree": 3, "disagree": 0}, "on_each_pair's_order": {"agree": 2, "disagree": 0, "too_close_to_tell": 1}, "mean_difference": -0.203, "mean_absolute_difference_as_percent_of_the_mean_size": 2.5, "mean_absolute_difference_in_changes_between_members_as_percent_of_their_mean_size": 114.5}, "CCSD(T) against ωB97M-V": {"on_each_member's_sign": {"agree": 3, "disagree": 0}, "on_each_pair's_order": {"agree": 2, "disagree": 0, "too_close_to_tell": 1}, "mean_difference": -0.01, "mean_absolute_difference_as_percent_of_the_mean_size": 1.3, "mean_absolute_difference_in_changes_between_members_as_percent_of_their_mean_size": 60.0}}}, {"quantity": "the adiabatic ionisation energy, in eV", "methods_and_checks": ["Single points in PySCF, in a triple-zeta basis with diffuse functions (quadruple zeta for CCSD(T)), on ωB97X-D3(BJ) structures, with a shared spin–orbit shift and, unless the value is vertical, zero-point energy. A member may never have been made. Each ion has the lowest form that any start reached. Other isomers weren't searched for, and may lie lower. The check that follows covers only the members that are marked as within it. On 23 measured adiabatic ionisation energies of transition metals' compounds (small oxides, carbonyls, Cp compounds and three monofluorides), ωB97M-V is off by a mean of 0.22 eV (2.9%), which passes the limit of 5% that was set beforehand, as do its trends."], "members": [{"member": "NiH2", "note": "NiH2⁺ has 1 new H–H contact at a bonding distance (0.78 Å). So this value isn't comparable with an intact ion's. The methods disagree on the spin of NiH2: the singlet is lower in B2GP-PLYP-D3(BJ), by up to 0.54 eV. The relaxed NiH2 is taken as the triplet in every method.", "ωB97M-V": 7.26, "PBE0-D3(BJ)": 7.37, "r²SCAN-D4": 7.93, "B2GP-PLYP-D3(BJ)": 6.69, "CCSD(T)": 7.19}, {"member": "NiHI", "note": "NiHI⁺ has 1 stretched or broken Ni–H bond (3.08 Å) and 1 new I–H contact at a bonding distance (1.61 Å). So this value isn't comparable with an intact ion's. In r²SCAN-D4, NiHI slid away from the electronic state that it started in.", "ωB97M-V": 7.96, "PBE0-D3(BJ)": 8.08, "r²SCAN-D4": 8.6, "B2GP-PLYP-D3(BJ)": 7.54, "CCSD(T)": 7.99}, {"member": "NiI2", "note": "NiI2⁺ has 1 new I–I contact at a bonding distance (2.66 Å). So this value isn't comparable with an intact ion's. With the spin–orbit shift, which the relaxation lacks, the relaxed NiI2⁺ is 0.05 eV higher than at the neutral's structure, so it may not be the lowest form. In r²SCAN-D4 the adiabatic ionisation energy is above the vertical one, by up to 0.71 eV in electronic energy, which a method's own lowest structures and states couldn't give. These are single points on ωB97X-D3(BJ)'s, so at least one of the two values is poor there.", "ωB97M-V": 9.48, "PBE0-D3(BJ)": 9.6, "r²SCAN-D4": 10.09, "B2GP-PLYP-D3(BJ)": 9.02, "CCSD(T)": 9.44}], "agreement": {"margin": 0.05, "all methods": {"on_each_member's_sign": {"agree": 3, "disagree": 0}, "on_each_pair's_order": {"agree": 3, "disagree": 0}}, "PBE0-D3(BJ) against ωB97M-V": {"on_each_member's_sign": {"agree": 3, "disagree": 0}, "on_each_pair's_order": {"agree": 3, "disagree": 0}, "mean_difference": 0.117, "mean_absolute_difference_as_percent_of_the_mean_size": 1.4, "mean_absolute_difference_in_changes_between_members_as_percent_of_their_mean_size": 0.5}, "r²SCAN-D4 against ωB97M-V": {"on_each_member's_sign": {"agree": 3, "disagree": 0}, "on_each_pair's_order": {"agree": 3, "disagree": 0}, "mean_difference": 0.64, "mean_absolute_difference_as_percent_of_the_mean_size": 7.8, "mean_absolute_difference_in_changes_between_members_as_percent_of_their_mean_size": 2.7}, "B2GP-PLYP-D3(BJ) against ωB97M-V": {"on_each_member's_sign": {"agree": 3, "disagree": 0}, "on_each_pair's_order": {"agree": 3, "disagree": 0}, "mean_difference": -0.483, "mean_absolute_difference_as_percent_of_the_mean_size": 5.9, "mean_absolute_difference_in_changes_between_members_as_percent_of_their_mean_size": 6.8}, "CCSD(T) against ωB97M-V": {"on_each_member's_sign": {"agree": 3, "disagree": 0}, "on_each_pair's_order": {"agree": 3, "disagree": 0}, "mean_difference": -0.0267, "mean_absolute_difference_as_percent_of_the_mean_size": 0.6, "mean_absolute_difference_in_changes_between_members_as_percent_of_their_mean_size": 4.5}}}, {"quantity": "the adiabatic electron affinity, in eV", "methods_and_checks": ["Single points in PySCF, in a triple-zeta basis with diffuse functions (quadruple zeta for CCSD(T)), on ωB97X-D3(BJ) structures, with a shared spin–orbit shift and, unless the value is vertical, zero-point energy. A member may never have been made. Each ion has the lowest form that any start reached. Other isomers weren't searched for, and may lie lower. The check that follows covers only the members that are marked as within it. On 36 measured adiabatic electron affinities of transition metals' compounds (mostly oxides and carbonyls, with only two halides), ωB97M-V is off by a mean of 0.20 eV (9.8%), which passes the limit of 12% that was set beforehand, as do its trends."], "members": [{"member": "NiH2", "note": "The methods disagree on the spin of NiH2: the singlet is lower in B2GP-PLYP-D3(BJ), by up to 0.54 eV. The relaxed NiH2 is taken as the triplet in every method. In B2GP-PLYP-D3(BJ) the adiabatic affinity is above the vertical detachment energy, by up to 0.15 eV in electronic energy, which a method's own lowest structures and states couldn't give. These are single points on ωB97X-D3(BJ)'s, so at least one of the two values is poor there.", "ωB97M-V": 1.81, "PBE0-D3(BJ)": 1.7, "r²SCAN-D4": 1.66, "B2GP-PLYP-D3(BJ)": 2.33, "CCSD(T)": 1.87}, {"member": "NiHI", "note": "In r²SCAN-D4, NiHI slid away from the electronic state that it started in.", "ωB97M-V": 2.74, "PBE0-D3(BJ)": 2.58, "r²SCAN-D4": 2.45, "B2GP-PLYP-D3(BJ)": 3.19, "CCSD(T)": 2.79}, {"member": "NiI2", "ωB97M-V": 3.43, "PBE0-D3(BJ)": 3.19, "r²SCAN-D4": 2.87, "B2GP-PLYP-D3(BJ)": 3.88, "CCSD(T)": 3.42}], "agreement": {"margin": 0.05, "all methods": {"on_each_member's_sign": {"agree": 3, "disagree": 0}, "on_each_pair's_order": {"agree": 3, "disagree": 0}}, "PBE0-D3(BJ) against ωB97M-V": {"on_each_member's_sign": {"agree": 3, "disagree": 0}, "on_each_pair's_order": {"agree": 3, "disagree": 0}, "mean_difference": -0.17, "mean_absolute_difference_as_percent_of_the_mean_size": 6.4, "mean_absolute_difference_in_changes_between_members_as_percent_of_their_mean_size": 8.0}, "r²SCAN-D4 against ωB97M-V": {"on_each_member's_sign": {"agree": 3, "disagree": 0}, "on_each_pair's_order": {"agree": 3, "disagree": 0}, "mean_difference": -0.333, "mean_absolute_difference_as_percent_of_the_mean_size": 12.5, "mean_absolute_difference_in_changes_between_members_as_percent_of_their_mean_size": 25.3}, "B2GP-PLYP-D3(BJ) against ωB97M-V": {"on_each_member's_sign": {"agree": 3, "disagree": 0}, "on_each_pair's_order": {"agree": 3, "disagree": 0}, "mean_difference": 0.473, "mean_absolute_difference_as_percent_of_the_mean_size": 17.8, "mean_absolute_difference_in_changes_between_members_as_percent_of_their_mean_size": 4.3}, "CCSD(T) against ωB97M-V": {"on_each_member's_sign": {"agree": 3, "disagree": 0}, "on_each_pair's_order": {"agree": 3, "disagree": 0}, "mean_difference": 0.0333, "mean_absolute_difference_as_percent_of_the_mean_size": 1.5, "mean_absolute_difference_in_changes_between_members_as_percent_of_their_mean_size": 4.3}}}, {"quantity": "the peak of the total cross section for ionisation by electrons, in Å²", "methods_and_checks": ["The binary-encounter-Bethe (BEB) model, on PySCF's Hartree–Fock orbitals with its threshold moved to DFT's ionisation energy, or on G₀W₀'s levels from ωB97X-D3(BJ). Both have core potentials beyond Ne. On 1 measured peak cross section of a transition metal's compound, BEB on Hartree–Fock's levels is off by 0.30 Å² (2.0%), but that is too few to judge."], "members": [{"member": "NiH2", "note": "The methods disagree on the spin of NiH2: the singlet is lower in B2GP-PLYP-D3(BJ), by up to 0.54 eV. The relaxed NiH2 is taken as the triplet in every method.", "BEB on Hartree–Fock's levels": 4.13, "BEB on G₀W₀'s levels": 4.45}, {"member": "NiHI", "note": "In r²SCAN-D4, NiHI slid away from the electronic state that it started in.", "BEB on Hartree–Fock's levels": 9.08, "BEB on G₀W₀'s levels": 9.18}, {"member": "NiI2", "BEB on Hartree–Fock's levels": 13.2, "BEB on G₀W₀'s levels": 13.6}], "agreement": {"BEB on G₀W₀'s levels against BEB on Hartree–Fock's levels": {"on_each_member's_sign": {"agree": 3, "disagree": 0}, "on_each_pair's_order": {"agree": 3, "disagree": 0}, "mean_difference": 0.273, "mean_absolute_difference_as_percent_of_the_mean_size": 3.1, "mean_absolute_difference_in_changes_between_members_as_percent_of_their_mean_size": 3.3}}}, {"quantity": "the mean static electronic polarisability, in Å³", "methods_and_checks": ["ωB97M-V without its VV10 term, in PySCF, with all electrons in x2c-TZVPPall and diffuse functions. The polarisability is the electronic part alone, from the dipole in small static fields. The check that follows covers only the members that are marked as within it. On 16 measured polarisabilities (of hydrides, halides, three metallocenes and OsO4), ωB97M-V is off by a mean of 0.31 Å³ (3.6%), which passes the limit of 6% that was set beforehand, as do its trends."], "members": [{"member": "NiH2", "note": "The methods disagree on the spin of NiH2: the singlet is lower in B2GP-PLYP-D3(BJ), by up to 0.54 eV. The relaxed NiH2 is taken as the triplet in every method.", "ωB97M-V": 4.92}, {"member": "NiHI", "note": "In r²SCAN-D4, NiHI slid away from the electronic state that it started in.", "ωB97M-V": 10.0}, {"member": "NiI2", "ωB97M-V": 15.7}]}]}